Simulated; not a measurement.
{"formula": "BaAg2BiP", "space_group": "P4/nmm", "property": "surface energy and work function", "of": {"face": "(0 0 1)", "termination": "half a plane of Bi, with Ag at 1.90 Å beneath it as cut"}, "method": {"name": "r²SCAN+rVV10 on a slab", "program": "dft", "known_error": "In our r²SCAN tests, work functions were 0.2 eV too low on average and up to 0.7 (37 faces of 16 crystals), and five elements' mean surface energies within 21% of measurement; compounds' are untested."}, "notes": ["The surface stress is rough: in our test on one face of a metal, it went from 0.8 to 1.9 N/m with the mesh and the thickness.", "The cut leaves half of one plane on each side, and a face that ends in a whole plane can have very different values.", "The cut breaks 18.5 Ag–Bi (3.00 Å), 18.5 Ba–Bi (4.00 Å) and 9.3 Bi–Bi (3.29 Å) bonds per nm², for the two new faces together.", "The slab is bare and stoichiometric. A learned potential (PET-OMat) chose its cut and starting positions, from which r²SCAN+rVV10 relaxed it, with its middle held. A reconstruction may have been missed, and no other thickness was tried.", "The values leave out spin–orbit coupling."], "caution": "Some of these results are doubtful; see the notes after them.", "values": {"surface_energy_J_per_m2": 0.84, "work_function_eV": 3.99, "tensile_surface_stress_averaged_over_directions_N_per_m": 1.2, "outer_atoms_move_out_from_slab_middle_A": {"Bi": {"least": -0.03, "greatest": 0.23}}}, "structure": {"origin_choice": 2, "cell": {"a": 4.65, "c": 11.474}, "sites": [["Ba", "2c", 0.25, 0.25, 0.2159], ["Ag", "2a", 0.75, 0.25, 0], ["Ag", "2c", 0.25, 0.25, 0.6659], ["Bi", "2b", 0.75, 0.25, 0.5], ["P", "2c", 0.25, 0.25, 0.8797]], "relaxed_in": "r²SCAN+rVV10", "starting_structure": "a calculated one from the Open Quantum Materials Database", "slab": {"atoms": 20, "thickness_A": 11.5, "surface_cell": {"a": 4.65, "b": 9.3, "gamma": 90.0}}}, "ground_state": {"method": "r²SCAN+rVV10", "program": "dft", "energy_above_hull_meV_per_atom": 37, "magnetic_order": "none"}, "notes_on_the_results": {"notes": ["Another cut of this face, which the learned potential puts about as low or lower, wasn't calculated to the end or failed a check."]}, "run_times": {"this_property": ["The learned potential PET-OMat, first guess at the structure, which DFT may not use (10 atoms): 8 s on 4 vCPUs (AMD EPYC).", "The learned potential PET-OMat, screening and relaxations of candidate slabs, 3 runs (at most 112 atoms): from 30 s (1 face) to 4.7 min (13 faces) on 16 vCPUs, summing to 5.8 min.", "r²SCAN+rVV10 relaxation in a fixed cell, 4 runs (cell with vacuum): from 28 s (20 atoms, 36 k-points, 5 steps) to 81 s (30 atoms, 32 k-points, 6 steps) on 16 vCPUs, summing to 3.5 min.", "r²SCAN+rVV10 single point, 8 runs: from 17 s (10 atoms, 840 k-points) to 49 s (20 atoms, 72 k-points, cell with vacuum) on 16 vCPUs, summing to 4.4 min.", "Together these used 3.7 vCPU-hours.", "These runs were for 4 cuts of its faces together."]}}